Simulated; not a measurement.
{"formula": "CeYP2", "space_group": "R-3m", "property": "electric field gradients and quadrupole couplings", "method": {"name": "r²SCAN", "program": "dft", "known_error": "In our tests on 74 crystals, none a known magnet or with a U, 83 quadrupole couplings lay typically 10% from the measured ones, but small ones can be far off, and in four salts with nearly degenerate d orbitals Fe's Mössbauer splittings were mostly 1.6 to 3 times too large."}, "notes": ["The gradients are for atoms at rest. Vzz is the tensor's principal value of largest size.", "Spin–orbit coupling is left out, which can move the gradients at and beside Ce. In our tests it moved some heavy elements' by next to nothing, and Bi's in Bi₂Se₃ by over half.", "The gradients are those of the magnetic state, whose order, uneven filling of the orbitals or slight distortion can give a site a gradient or an asymmetry that the structure's symmetry forbids. Where it makes a site's atoms differ, the largest is given.", "The remaining notes are on the crystal's structure and ground state.", "r²SCAN leaves the 4f electron of trivalent Ce at the Fermi level, which can make an insulator a metal. A partly filled 4f shell has several states in r²SCAN, and a calculation can end in one that is up to 0.1 eV per atom above the lowest.", "r²SCAN can give a metal moments that are too large, or that the real one lacks, and can choose the wrong order."], "caution": "Some of these results are doubtful; see the notes after them.", "values": {"sites": {"Ce": {"Vzz_1e21_V_per_m2": null}, "Y": {"Vzz_1e21_V_per_m2": -0.4, "asymmetry": 0.0}, "P": {"Vzz_1e21_V_per_m2": 0.06, "asymmetry": 0.0, "Vzz_axis": "along c"}}}, "structure": {"cell": {"a": 4.1, "c": 20.07}, "sites": [["Ce", "3a", 0, 0, 0], ["Y", "3b", 0, 0, 0.5], ["P", "6c", 0, 0, 0.2475]], "relaxed_in": "r²SCAN", "starting_structure": "a calculated one from the Alexandria database"}, "ground_state": {"method": "r²SCAN", "program": "dft", "energy_above_hull_meV_per_atom": 1, "magnetic_order": "ferromagnetic", "kind_of_order_is_decided_in_this_method": false}, "notes_on_the_results": {"notes": ["In 10²¹ V/m², Vzz comes out as +0.54 (asymmetry 0.00) at Ce. That isn't given as a value, since the f shell may be partly filled, and this calculation can't be relied on for which of its orbitals are filled.", "By Löwdin's projections, P's p orbital along the axis of Vzz holds 1.34 electrons, and the two across it 1.34 each on average. These counts move charge from anions to cations, so they compare only between sites with like neighbours, and to about 0.03 electron. In our tests an imbalance of under 0.2 electron followed the gradient poorly.", "At Y, a coarser mesh of k-points may change the gradient by up to a quarter, or by 0.04 × 10²¹ V/m² where it is small.", "The remaining notes are on the crystal's structure and ground state.", "The magnetic order is undecided, since the lowest states are too close to rank with confidence."]}, "run_times": {"this_property": ["r²SCAN single point with electric field gradients, 2 runs (4 atoms, spin-polarised): 47 s (4,000 k-points) and 2.0 min (10,976 k-points) on 16 vCPUs (Intel Xeon).", "r²SCAN single point (4 atoms, 2,048 k-points, spin-polarised): 39 s on 4 vCPUs (AMD EPYC).", "Together these used 47 vCPU-minutes."]}}